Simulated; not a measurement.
{"formula": "HgCr2O7", "space_group": "P3_2", "property": "electric field gradients and quadrupole couplings", "method": {"name": "r²SCAN+rVV10", "program": "dft", "known_error": "These runs use's own PAW data, which differ from the ground state's."}, "notes": ["The gradients are for atoms at rest. Vzz is the tensor's principal value of largest size. A coupling is the size of eQVzz/h, for the isotope's tabulated quadrupole moment Q (Stone, IAEA, INDC(NDS)-0833, 2021). A site's number counts its element's sites in the structure's order.", "Spin–orbit coupling is left out, which can move the gradients at and beside Hg. In our tests it moved some heavy elements' by next to nothing, and Bi's in Bi₂Se₃ by over half.", "We haven't compared a gradient at Hg with measurement, so the known error doesn't cover it.", "The remaining notes are on the crystal's structure and ground state.", "The gap in r²SCAN+rVV10 is typically 20 to 30% too narrow, by our tests."], "caution": "Some of these results are doubtful; see the notes after them.", "values": {"sites": {"Hg": {"Vzz_1e21_V_per_m2": -47.1, "asymmetry": 0.28, "Vzz_axis": "along c (towards a neighbouring O)", "isotope": "201Hg", "quadrupole_coupling_size_MHz": 440, "highest_NQR_line_MHz": 223}, "Cr1": {"Vzz_1e21_V_per_m2": -2.54, "asymmetry": 0.92, "isotope": "53Cr", "quadrupole_coupling_size_MHz": 9.23, "highest_NQR_line_MHz": 5.23}, "Cr2": {"Vzz_1e21_V_per_m2": 2.77, "asymmetry": 0.95, "isotope": "53Cr", "quadrupole_coupling_size_MHz": 10.1, "highest_NQR_line_MHz": 5.74}, "O1": {"Vzz_1e21_V_per_m2": 5.84, "asymmetry": 0.78, "isotope": "17O", "quadrupole_coupling_size_MHz": 3.61, "highest_NQR_line_MHz": 0.991}, "O2": {"Vzz_1e21_V_per_m2": -9.06, "asymmetry": 0.75, "isotope": "17O", "quadrupole_coupling_size_MHz": 5.61, "highest_NQR_line_MHz": 1.55}, "O3": {"Vzz_1e21_V_per_m2": -8.74, "asymmetry": 0.79, "isotope": "17O", "quadrupole_coupling_size_MHz": 5.41, "highest_NQR_line_MHz": 1.48}, "O4": {"Vzz_1e21_V_per_m2": -4.34, "asymmetry": 0.42, "isotope": "17O", "quadrupole_coupling_size_MHz": 2.69, "highest_NQR_line_MHz": 0.78}, "O5": {"Vzz_1e21_V_per_m2": -4.77, "asymmetry": 0.55, "isotope": "17O", "quadrupole_coupling_size_MHz": 2.95, "highest_NQR_line_MHz": 0.842}, "O6": {"Vzz_1e21_V_per_m2": -4.66, "asymmetry": 0.53, "isotope": "17O", "quadrupole_coupling_size_MHz": 2.88, "highest_NQR_line_MHz": 0.825}, "O7": {"Vzz_1e21_V_per_m2": -4.15, "asymmetry": 0.35, "isotope": "17O", "quadrupole_coupling_size_MHz": 2.57, "highest_NQR_line_MHz": 0.753}}}, "structure": {"cell": {"a": 7.074, "c": 9.483}, "sites": [["Hg", "3a", 0.0299, 0.2453, 0], ["Cr", "3a", 0.0782, 0.4314, 0.6664], ["Cr", "3a", 0.4032, 0.0892, 0.6721], ["O", "3a", 0.0314, 0.3116, 0.4996], ["O", "3a", 0.0315, 0.2363, 0.7856], ["O", "3a", 0.034, 0.244, 0.2145], ["O", "3a", 0.2988, 0.6758, 0.009], ["O", "3a", 0.4541, 0.3885, 0.9777], ["O", "3a", 0.4655, 0.3935, 0.3605], ["O", "3a", 0.4809, 0.341, 0.676]], "relaxed_in": "r²SCAN+rVV10", "starting_structure": "a calculated one from the Materials Project"}, "ground_state": {"method": "r²SCAN+rVV10", "program": "dft", "energy_above_hull_meV_per_atom": 13, "magnetic_order": "none"}, "notes_on_the_results": {"notes": ["Where the asymmetry is near 1, Vzz's sign and axis say little."]}, "run_times": {"this_property": ["r²SCAN+rVV10 single point with electric field gradients (30 atoms, 108 k-points): 44 s on 4 vCPUs (Intel Xeon)."]}}